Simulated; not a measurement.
{"formula": "Ti4NiZn5", "space_group": "P4/mmm", "property": "orbital make-up of the electronic states", "method": {"name": "r²SCAN, with Löwdin's projections of the states", "program": "our DFT code", "known_error": "In our tests on 61 crystals, our DFT code and VASP agreed within 0.05 eV on a centre and 1 point on a share nine times in ten, but another choice of orbitals often changes a share by 10 to 60% of itself, and typically moves a centre by 0.1 eV, or by 0.3 for an early metal's d and 0.7 for a metal's p."}, "notes": ["Our DFT code projects the states on free atoms' orbitals, made orthogonal by Löwdin's method, and our own script averages over energy, so counts and shares are approximate.", "A shell's centre is the mean energy of the middle 80% of its filled states, over all its element's atoms, and its marks are the means around their 10% and 90% points. Its count includes its share of the bonds, so a formally empty shell has one too.", "In our tests against measurement (in arXiv:1505.05245 and arXiv:2007.11150), r²SCAN put the d states of Zn and Cd 1.6 to 3.2 eV too high.", "Energies are from the Fermi level, and states are counted down to −12 eV, or −17 for Ti 3d and Zn 3d. A shell may have gaps between its marks, so its centre is a mean and needn't be a level. Weight in a distant band can pull a mark far out, and the centre too.", "Densities of states are of both spins, and are converged to about 5%, except beside narrow peaks and in dips. Those at the Fermi level are averaged over about 0.1 eV, so beside a steep edge they take in its tail.", "The rest of the states lies in shells that aren't named, such as most elements' outer s, or in no orbital, as between the atoms. Most metals' empty p shells aren't projected on, so their neighbours' counts and shares take in part of that weight.", "The remaining notes are on the crystal's structure and ground state.", "r²SCAN can give a metal moments that are too large, or that the real one lacks, and can choose the wrong order."], "caution": "The crystal's structure or ground state is in some doubt; see the notes after the results.", "values": {"filled_shells": {"Ti 3d": {"electrons_per_atom": 3.2, "centre_eV": -1.5, "lower_mark_eV": -4.3, "upper_mark_eV": -0.4}, "Ni 3d": {"electrons_per_atom": 9.1, "centre_eV": -1.78, "lower_mark_eV": -3.3, "upper_mark_eV": -0.9}, "Zn 3d": {"electrons_per_atom": 9.9, "centre_eV": -7.28, "lower_mark_eV": -7.6, "upper_mark_eV": -6.9}}, "states_at_the_fermi_level_per_eV_per_atom": 0.54, "mean_states_per_eV_per_atom_in_ranges_from_the_fermi_level": {"−1.5 to 0 eV": 0.92, "−0.3 to 0 eV": 0.54, "0 to 0.3 eV": 0.55, "0 to 1.5 eV": 0.66}, "shares_at_the_fermi_level_percent": {"Ti 3d": 66, "Ni 3d": 13, "Zn 3d": 1, "the rest": 20}, "states_at_the_fermi_level_per_eV_per_atom_of_its_element": {"Ti 3d": 0.88, "Ni 3d": 0.68, "Zn 3d": 0.016}}, "structure": {"cell": {"a": 2.833, "c": 18.203}, "sites": [["Ti", "2g", 0, 0, 0.1835], ["Ti", "2g", 0, 0, 0.3946], ["Ni", "1a", 0, 0, 0], ["Zn", "1d", 0.5, 0.5, 0.5], ["Zn", "2h", 0.5, 0.5, 0.0789], ["Zn", "2h", 0.5, 0.5, 0.2891]], "relaxed_in": "r²SCAN", "starting_structure": "a calculated one from the Alexandria database"}, "ground_state": {"method": "r²SCAN", "program": "our DFT code", "energy_above_hull_meV_per_atom": 64, "magnetic_order": "ferrimagnetic", "kind_of_order_is_decided_in_this_method": false}, "notes_on_the_results": {"notes": ["Within 1.5 eV of the Fermi level the density of states, per eV and atom and averaged over about 0.1 eV, is highest (1.47) at −1.35 eV. It stays above half of that from −2.28 to −0.63 eV, which reaches beyond those 1.5 eV. Within 1.5 eV of the Fermi level it is lowest (0.54) at −0.05 eV.", "The remaining notes are on the crystal's structure and ground state.", "The crystal's relaxation moved far from the starting structure.", "The magnetic order is undecided, since the lowest states are too close to rank with confidence. Its opposed Ti moments are equal, as in an antiferromagnet, and it counts as ferrimagnetic only because no symmetry relates their sites."]}, "run_times": {"this_property": ["Our DFT code, r²SCAN single point with density of states (10 atoms, 507 k-points, 2,116-point k-mesh for the density of states, spin-polarised): 49 s on 16 vCPUs (AMD EPYC)."]}}